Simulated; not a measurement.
{"formula": "Se2O5", "space_group": "P2_1/c", "property": "Seebeck coefficient against doping and temperature", "of": {"carriers": "electrons"}, "method": {"name": "Boltzmann equation at a constant relaxation time, on r²SCAN's bands with spin–orbit coupling and without rVV10", "program": "The DFT code and BoltzTraP2 26.3.1", "known_error": "In our only tests with gaps over 1 eV in r²SCAN, on three oxides and TiCoSb, whose gaps reach 2.2 eV, it fell short of all 14 measured coefficients, typically by a third. Our checks add no k-points between the lines that a note describes, so a value can occasionally be off by several times what they show, above all where many bands cross near an edge, as in a supercell."}, "notes": ["Each mass is that of one parabolic band with as many electrons and the same conductivity or Seebeck coefficient.", "The values without an axis are for grains of all orientations side by side. In so low a symmetry the axes are the conductivity's principal ones, which are found anew at each doping and temperature.", "While one sign of carrier conducts, the coefficient depends on how the relaxation time changes with energy, and not on its length. The second set of values has scattering in proportion to the density of states, which in doped crystals missed measurements by more, nearly always falling short, and sometimes had the wrong sign.", "Doping only moves the Fermi level in the static crystal's bands, which is crude at 10²¹ per cm³. Phonon drag and polarons are left out, and whether the crystal can be so doped or so heated isn't calculated.", "The remaining notes are on the crystal's structure and ground state.", "The gap in r²SCAN+rVV10 is typically 20 to 30% too narrow, by our tests."], "caution": "Some of these results are doubtful; see the notes after them.", "values": {"net_doping_per_cm3": [1e+18, 1e+19, 1e+20, 1e+21], "seebeck_coefficient_microvolt_per_K": {"300 K": [-664, -466, -271, -98], "600 K": [-740, -542, -344, -153], "900 K": [-779, -581, -382, -187]}, "seebeck_coefficient_with_scattering_by_density_of_states_microvolt_per_K": {"300 K": [-612, -414, -225, -79], "600 K": [-710, -512, -316, -138], "900 K": [-759, -561, -364, -175]}, "seebeck_coefficient_by_axis_microvolt_per_K": {"best conducting": {"300 K": [-658, -459, -264, -87], "600 K": [-728, -530, -332, -141], "900 K": [-763, -565, -367, -170]}, "second": {"300 K": [-676, -479, -287, -116], "600 K": [-762, -564, -366, -172], "900 K": [-802, -604, -406, -209]}, "third": {"300 K": [-653, -455, -259, -73], "600 K": [-706, -508, -309, -107], "900 K": [-730, -532, -333, -130]}}, "conductivity_over_relaxation_time_1e18_per_ohm_m_s": {"300 K": [0.023, 0.23, 2.2, 21], "600 K": [0.021, 0.21, 2.1, 20], "900 K": [0.02, 0.2, 2.0, 19]}, "conductivity_over_relaxation_time_by_axis_1e18_per_ohm_m_s": {"best conducting": {"300 K": [0.041, 0.41, 4.0, 35], "600 K": [0.035, 0.35, 3.4, 31], "900 K": [0.03, 0.3, 3.0, 28]}, "second": {"300 K": [0.023, 0.23, 2.3, 25], "600 K": [0.025, 0.25, 2.5, 26], "900 K": [0.026, 0.26, 2.6, 26]}, "third": {"300 K": [0.0043, 0.043, 0.43, 3.5], "600 K": [0.0034, 0.034, 0.33, 2.7], "900 K": [0.0026, 0.026, 0.25, 2.1]}}, "fermi_level_above_the_conduction_band_bottom_eV": {"300 K": [-0.13, -0.07, -0.01, 0.09], "600 K": [-0.32, -0.2, -0.08, 0.07], "900 K": [-0.53, -0.35, -0.17, 0.04]}, "conductivity_mass_in_electron_masses": {"300 K": [1.2, 1.2, 1.3, 1.3], "600 K": [1.3, 1.3, 1.4, 1.4], "900 K": [1.4, 1.4, 1.4, 1.5]}, "seebeck_mass_in_electron_masses": {"300 K": [3.7, 3.7, 3.7, 3.5], "600 K": [3.4, 3.4, 3.4, 3.1], "900 K": [3.0, 3.0, 3.0, 2.9]}, "highest_power_factor_over_relaxation_time_1e10_W_per_m_K2_s": {"300 K": 23, "600 K": 47, "900 K": 66}, "doping_at_that_power_factor_per_cm3": {"300 K": 5e+20, "600 K": 8e+20, "900 K": 1e+21}, "seebeck_coefficient_at_that_power_factor_microvolt_per_K": {"300 K": -151, "600 K": -168, "900 K": -187}, "gap_of_these_bands_eV": 3.65}, "structure": {"cell": {"a": 4.494, "b": 6.956, "c": 13.59, "beta": 92.37}, "sites": [["Se", "4e", 0.0015, 0.2033, 0.1291], ["Se", "4e", 0.1483, 0.2483, 0.8618], ["O", "4e", 0.2082, 0.6098, 0.8777], ["O", "4e", 0.2073, 0.154, 0.0384], ["O", "4e", 0.2062, 0.7567, 0.6408], ["O", "4e", 0.2332, 0.5167, 0.3446], ["O", "4e", 0.2476, 0.2103, 0.2294]], "relaxed_in": "r²SCAN+rVV10", "starting_structure": "a measured one from the Crystallography Open Database"}, "ground_state": {"method": "r²SCAN+rVV10", "program": "dft", "energy_above_hull_meV_per_atom": 81, "magnetic_order": "none"}, "notes_on_the_results": {"notes": ["The bands have a gap of 3.65 eV, against a gap of 3.66 eV without spin–orbit coupling.", "The sums count the calculated bands' states within 1.2 eV of the band edges, with BoltzTraP2's limit on the Fermi function's argument (fd._FD_XMAX) set to 60. For the second set, our script finds the mean squared velocity at each energy in bins of 0.005 meV, on up to eight randomly shifted k-meshes.", "BoltzTraP2 interpolated the bands from 2,023 k-points that symmetry leaves distinct, and misses further points near the edges by about 1 meV. The crystal's lattice planes lie up to 13.6 Å apart, so each k-point near a band edge was put on a line of 16 across the zone, at right angles to those planes. As a check, the sums were repeated with lines of half as many, and with a Fourier series that is smoother from one line to the next, each time with other random shifts. That changes the given tables of Seebeck coefficients and conductivities by 4% or less, with a coefficient's size taken as at least 86 μV/K and at most 500.", "The highest power factor is sought among the dopings of 10¹⁷ to 10²¹ per cm³ that give the coefficient the carriers' own sign, and leave the Fermi level within 0.5 eV of the gap. At 900 K it is still rising at one of those limits.", "The remaining notes are on the crystal's structure and ground state.", "Learned potentials relaxed some other structures of this formula and put them higher, and DFT didn't calculate them, so one may still be lower."]}, "run_times": {"this_property": ["r²SCAN single point, 2 runs (28 atoms): 18 s (24 k-points) and 27 s (96 k-points) on 4 vCPUs (Intel Xeon 6975P-C).", "r²SCAN single point with band energies (28 atoms, 24 k-points, bands at 59 k-points): 3 s on one H100 GPU.", "r²SCAN single point with band energies, 3 runs (28 atoms, 24 k-points): from 24 s (bands at 23 k-points) to 43 s (bands at 15 k-points) on 4 vCPUs (Intel Xeon), summing to 96 s.", "r²SCAN+SOC single point with band energies, 16 runs (28 atoms, 24 k-points): from 28 s (bands at 14 k-points) to 7.3 min (bands at 156 k-points) on 16 vCPUs, summing to 52 min.", "BoltzTraP2, band interpolation and Boltzmann transport, 3 runs (28 atoms, 26 bands): from 59 s (1,055 irreducible k-points) to 88 s (2,023 irreducible k-points) on 4 vCPUs (AMD EPYC), summing to 3.7 min.", "Together these used 14 vCPU-hours and 3 s of an H100."]}}